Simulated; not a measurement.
{"formula": "Fe3IBr7", "space_group": "P1", "property": "relaxed structure and formation energy", "method": {"name": "r²SCAN+U+rVV10 (U = 2.5 eV on Fe)", "program": "dft", "known_error": "On oxides and halides with a U in our tests, it missed measured formation enthalpies by 0.03 eV per atom and volumes by 2% on average. Its competing phases and elements may have used any of our builds. Put on one zero, their energies agreed within 0.13 meV per atom in nine of ten, but about one magnetic run in fifty ended in another state."}, "notes": ["A learned potential took the relaxation's first steps, and DFT finished it. No distortion of lower symmetry was looked for, except any that an order of spins or orbitals brings, so the crystal may be unstable against one.", "The values with spin–orbit coupling rest on a further run, with no atom moved and the spins started along c. All the others leave it out.", "The hull is built from a list of measured and predicted phases of these elements, in the same method. Most of those were relaxed by a learned potential and then loosely by DFT, which in a few left the potential's cell as it was.", "The energies of the metals with a U, and of O₂, F₂ and Cl₂, each have a shift that is fitted to measured formation enthalpies.", "A label such as Fe1 counts that element's sites, in the structure's order.", "The formation energy is relative to Fe's fitted energy, solid I₂ and solid Br₂.", "Our list of phases has no other structure of this formula, so none was compared.", "Its gap is called direct or indirect in the zone of the magnetic cell, which is twice as large as the crystal's primitive cell and folds its bands.", "In our tests on five chlorides and bromides, the gap in r²SCAN with a U was up to 1.5 eV too narrow.", "r²SCAN+U+rVV10 can choose the wrong magnetic order, or give one to a crystal that really has none.", "With a U, an order of the d orbitals can distort a crystal far more than it really does."], "caution": "Some of these results are doubtful; see the notes after them.", "values": {"formation_energy_eV_per_atom": -0.619, "energy_above_hull_meV_per_atom": 80, "band_gap_eV": 1.19, "gap_is_direct": false, "least_direct_gap_eV": 1.22, "density_g_per_cm3": 4.61, "volume_Å3_per_atom": 27.95, "magnetic_order": "antiferromagnetic", "kind_of_order_is_decided_in_this_method": true, "net_moment_μB_per_formula_unit": 0.0, "formation_energy_with_spin_orbit_eV_per_atom": -0.615, "band_gap_with_spin_orbit_eV": 1.13, "dimensions_of_bonding": 2, "is_polar": true, "nearest_neighbours_Å": {"Fe–Br": 2.51, "Fe–I": 2.79}, "neighbours": {"Fe1": "5 Br at 2.58 to 2.69 Å and 1 I at 2.84 Å [FeBr₅I octahedron, angles 87 to 94°]", "Fe2 and Fe3": "5 Br at 2.51 to 2.64 Å and 1 I at 2.79 to 2.80 Å [FeBr₅I octahedron]", "I": "3 Fe (1 at 2.79, 1 at 2.80 and 1 at 2.84 Å)", "Br1, Br2, Br3, Br5, Br6 and Br7": "2 Fe at 2.51 to 2.63 Å (93 to 96° apart)", "Br4": "3 Fe (2 at 2.64 and 1 at 2.69 Å)"}, "shortest_distances_of_other_pairs_Å": {"Fe–Fe": 3.72}, "lowest_mixture_of_other_formulas": [{"formula": "FeBr2", "space_group": "P-3m1", "share_of_atoms": 0.636, "formation_energy_eV_per_atom": -0.838, "structure_is_from": "the Materials Project"}, {"formula": "FeBr3", "space_group": "R-3", "share_of_atoms": 0.242, "formation_energy_eV_per_atom": -0.658, "structure_is_from": "the Materials Project"}, {"formula": "I3Br", "space_group": "Pmmn", "share_of_atoms": 0.121, "formation_energy_eV_per_atom": -0.052, "structure_is_by_analogy": true}], "energy_above_that_mixture_meV_per_atom": 80}, "structure": {"cell": {"a": 6.265, "b": 7.513, "c": 7.513, "alpha": 60.39, "beta": 89.85, "gamma": 89.36}, "sites": [["Fe", "1a", 0, 0, 0], ["Fe", "1a", 0.0012, 0.506, 0.4927], ["Fe", "1a", 0.0026, 0.5058, 0.9981], ["I", "1a", 0.2813, 0.3389, 0.8281], ["Br", "1a", 0.229, 0.8196, 0.3338], ["Br", "1a", 0.2298, 0.3462, 0.3232], ["Br", "1a", 0.2296, 0.822, 0.8468], ["Br", "1a", 0.7522, 0.6656, 0.1663], ["Br", "1a", 0.7764, 0.1859, 0.1505], ["Br", "1a", 0.7778, 0.188, 0.6585], ["Br", "1a", 0.7794, 0.6644, 0.6693]], "relaxed_in": "r²SCAN+U+rVV10 (U = 2.5 eV on Fe)", "before_relaxation": {"source": "a calculated one from the Alexandria database", "space_group": "P3m1", "cell": {"a": 7.536, "c": 6.941}, "sites": [["Fe", "3d", 0.1686, 0.8314, 0], ["I", "1a", 0, 0, 0.2587], ["Br", "1b", "1/3", "2/3", 0.7729], ["Br", "3d", 0.4927, 0.5073, 0.2065], ["Br", "3d", 0.8409, 0.1591, 0.7967]]}}, "notes_on_the_results": {"notes": ["The crystal's structure is within 0.1 Å of space group Cm.", "The crystal's relaxation began in space group P3m1 with 11 atoms in the primitive cell, and didn't keep that symmetry.", "Through its 1 I and 5 Br, each Fe shares edges with 4 Fe.", "The strongest bonds, judged by their lengths, form layers, and the shortest contact between those is I–Br at 3.73 Å.", "Occupations of the d shells' natural orbitals, out of 1 for each spin, with U = 2.5 eV on Fe: Fe2, majority 1.00 × 5 and minority 0.41, 0.40, 0.10, 0.06, 0.05; Fe3, majority 1.00 × 5 and minority 0.42, 0.38, 0.10, 0.06, 0.05; Fe1, majority 1.00 × 5 and minority 0.97, 0.17, 0.10, 0.04, 0.02.", "The electrons with a U may settle in several states, and this is the lowest that a search found in this cell. The orbitals with a U have less symmetry than the starting structure, and the atoms were free to follow."]}, "run_times": {"relaxation_and_ground_state": ["The learned potential PET-OMat, first guess at the structure, which DFT may not use (11 atoms): 7 s on 4 vCPUs (AMD EPYC).", "r²SCAN+U+rVV10 single point, 8 runs (11 atoms, spin-polarised): from 98 s (36 k-points) to 17 min (30 k-points) on 4 vCPUs (Intel Xeon), summing to 37 min.", "r²SCAN+U+rVV10 search for the lowest filling of the orbitals, 3 runs (spin-polarised, light settings): from 2.6 min (11 atoms, 9 k-points) to 16 min (22 atoms, 6 k-points) on 4 vCPUs (Intel Xeon), summing to 31 min.", "r²SCAN+U+rVV10 single point, 11 runs (11 atoms): from 15 s (30 k-points, light settings) to 3.1 min (36 k-points, spin-polarised) on 4 vCPUs (Intel Xeon), summing to 13 min.", "r²SCAN+U+rVV10 single point, 20 runs (spin-polarised, light settings): from 13 s (22 atoms, 12 k-points) to 11 min (22 atoms, 72 k-points) on 16 vCPUs (Intel Xeon), summing to 24 min.", "r²SCAN+U+rVV10 relaxation, 7 runs (spin-polarised): from 26 s (11 atoms, 72 k-points, 2 steps) to 11 min (22 atoms, 18 k-points, 10 steps) on 16 vCPUs, summing to 20 min.", "r²SCAN+U+rVV10 single point with band energies, 4 runs (22 atoms, spin-polarised): from 16 s (12 k-points, bands at 12 k-points) to 2.4 min (64 k-points, bands at 108 k-points) on 16 vCPUs (Intel Xeon), summing to 5.5 min.", "r²SCAN+U+rVV10+SOC single point with band energies (22 atoms, 12 k-points, bands at 12 k-points): 1.8 min on 16 vCPUs (Intel Xeon).", "Together these used 19 vCPU-hours."]}}